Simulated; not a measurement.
{"formula": "BaV6O11", "space_group": "P6_3/mmc", "property": "relaxed structure and ground state", "method": {"name": "LAK", "program": "VASP 6.6.1", "in_general": "The crystal is relaxed with density functional theory in VASP, a plane-wave PAW code, using LAK, a meta-GGA functional, with spin. DFT starts from a learned potential's guess (PET-MAD or PET-OMat) where that lies near the starting structure, and from the starting structure too where the guess goes far. A few collinear magnetic orders are tried wherever a moment survives, and the relaxation keeps the starting symmetry unless such an order lowers it. All this is at 0 K, for perfectly ordered crystals, without zero-point energy, spin–orbit coupling, a Hubbard U or long-range dispersion forces. VASP gives the energies, forces and stresses, and our own optimiser moves the atoms and the cell, with the stress corrected for the finite cutoff.", "caveats": ["The ground state's runs didn't search the filling of the open d or f shell, so a state of lower energy, perhaps with a gap, may have been missed."]}, "notes": ["The V ions lie on a symmetry axis with their d level partly filled, and no run started from a Jahn–Teller distortion that alternates from ion to ion. So LAK could have missed a gap that needs such a distortion, or an order of the orbitals or charges."], "values": {"volume_Å3_per_atom": 11.07, "density_g_per_cm3": 5.16, "formation_energy_eV_per_atom": -2.827, "band_gap_eV": 0.0, "magnetic_order": "ferromagnetic", "net_spin_moment_μB_per_formula_unit": 10.0, "largest_atomic_spin_moment_μB": 1.44}, "structure": {"cell": {"a": 5.86, "c": 13.4}, "sites": [["Ba", "2c", "1/3", "2/3", 0.25], ["V", "2d", "1/3", "2/3", 0.75], ["V", "4e", 0, 0, 0.1466], ["V", "6g", 0.5, 0, 0], ["O", "4f", "1/3", "2/3", 0.584], ["O", "6h", 0.8507, 0.7014, 0.25], ["O", "12k", 0.1712, 0.3424, 0.0781]], "relaxed_in": "LAK", "starting_structure": "a calculated one from the Materials Project", "before_relaxation": {"space_group": "P6_3/mmc", "cell": {"a": 5.818, "c": 13.258}, "sites": [["Ba", "2c", "1/3", "2/3", 0.25], ["V", "2d", "1/3", "2/3", 0.75], ["V", "4e", 0, 0, 0.1467], ["V", "6g", 0.5, 0, 0], ["O", "4f", "1/3", "2/3", 0.5859], ["O", "6h", 0.8505, 0.701, 0.25], ["O", "12k", 0.1703, 0.3406, 0.0788]]}}, "notes_on_the_results": {"notes": ["Relaxed BaV₆O₁₁: space group P6_3/mmc, 36 atoms in the primitive cell, 11.07 Å³ per atom, 5.16 g/cm³", "Neighbours: Ba has 12 O (6 at 2.83 and 6 at 2.94 Å) [BaO₁₂ anticuboctahedron]. V1 has 5 O (3 at 1.87 and 2 at 2.22 Å) [VO₅ trigonal bipyramid]. V2 and V3 have 6 O at 1.96 to 2.05 Å [VO₆ octahedron, angles 79 to 100°]. O1 has 4 V (3 at 2.03 and 1 at 2.22 Å). O2 has 3 V (1 at 1.87 and 2 at 2.05 Å) and 2 Ba at 2.94 Å. O3 has 3 V (1 at 1.96 and 2 at 1.97 Å) and 1 Ba at 2.83 Å. The shortest V–V distance is 2.77 Å and Ba–V 3.38 Å.", "Formation energy: −2.827 eV per atom, from bcc Ba (space group Im-3m), bcc V (space group Im-3m, antiferromagnetic in LAK, unlike the real metal) and O₂ molecules.", "Magnetism: ferromagnetic, with a net moment of 10.00 μB per formula unit (μ₀M = 0.585 T). The moments within atomic spheres, whose radii are about 0.4 of each atom's shortest bond and so grow with it, are V1 1.44, V2 1.42, V3 1.25, O3 −0.06 μB.", "This is the lowest state found from nine collinear starts (one more did not converge). On the structure relaxed from parallel spins, rougher runs with fewer k-points give the states these energies in meV per V, by the share of pairs that are opposed: parallel, 0; all of V2–V2 at 2.77 Å, none of V3–V3 at 2.93 Å, none of V2–V3 at 3.53 Å and half of V1–V2 at 3.66 Å, +22; none of V2–V2 at 2.77 Å, 2/3 of V3–V3 at 2.93 Å, half of V2–V3 at 3.53 Å and none of V1–V2 at 3.66 Å, +32. With each relaxed and with the full k-points, the best other state lies 6.2 meV per V higher. The list leaves out further states, from +34 up.", "Band gap (LAK): none, so it is a metal. The density of states at the Fermi level, averaged over about 0.1 eV, is 0.32 per eV per atom. Its spin polarisation is 100%, in favour of the majority spin. It is a half-metal: the minority spin has a gap of 3.56 eV, with the Fermi level 2.61 eV above the gap's lower edge."]}, "run_times": {"this_calculation": ["The learned potential PET-OMat, first guess at the structure, which DFT may not use (36 atoms): 14 s on 4 vCPUs (Intel Xeon).", "VASP, LAK single point, 7 runs (36 atoms, light settings): from 27 min (18 k-points, spin-polarised) to 64 min (50 k-points, spin-polarised) on 4 vCPUs (AMD EPYC), summing to 5.6 h.", "VASP, LAK single point, 8 runs (spin-polarised): from 16 min (36 atoms, 50 k-points, light settings) to 4.4 h (72 atoms, 36 k-points, light settings) on 16 vCPUs, summing to 8.1 h.", "VASP, LAK single point (72 atoms, 60 k-points, spin-polarised): 5.9 h on 32 vCPUs (AMD EPYC).", "The learned potential PET-OMat, finite-difference Hessian to precondition DFT's relaxation, 5 runs: from 11 s (36 atoms) to 24 s (72 atoms) on 4 vCPUs (AMD EPYC), summing to 84 s.", "VASP, LAK relaxation (36 atoms, 75 k-points, spin-polarised, 7 steps): 86 min on 16 vCPUs (AMD EPYC).", "VASP, LAK relaxation, 3 runs (36 atoms, 75 k-points, spin-polarised): from 74 min (10 steps) to 7.0 h (11 steps) on 32 vCPUs (AMD EPYC), summing to 13 h.", "VASP, LAK single point, unfinished (72 atoms, 25 k-points, spin-polarised, light settings): 6.0 h on 16 vCPUs (Intel Xeon).", "VASP, LAK relaxation, unfinished (72 atoms, 45 k-points, spin-polarised): 10 h on 32 vCPUs (AMD EPYC).", "VASP, LAK single point with band energies (36 atoms, 147 k-points, bands at 48 k-points, spin-polarised): 63 min on 16 vCPUs (AMD EPYC).", "Together these used 1199 vCPU-hours."]}}